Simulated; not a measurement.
{"formula": "GaC4N2H4I3", "space_group": "P-1", "property": "spin–orbit splittings at the band edges", "method": {"name": "r²SCAN with spin–orbit coupling", "program": "dft", "known_error": "In our tests on 11 semiconductors with no atom heavier than tellurium, r²SCAN's split-off energies were typically 5% under the measured ones (in Carrier and Wei, arXiv:cond-mat/0403409), while its gaps are usually too narrow, and its spin splittings have had only one test against measurement (Sakano et al., arXiv:1205.3005)."}, "notes": ["The bands, and so the gap, were made self-consistent with spin–orbit coupling, with no atom moved.", "The crystal has an inversion, which with time reversal keeps every level twofold, so no band's spins are split.", "Coordinates of k are in the reciprocal axes of the conventional cell.", "The remaining notes are on the crystal's structure and ground state.", "In a crystal of molecules, the gap in r²SCAN+rVV10 was typically 35 to 45% narrower than by G₀W₀ in our tests.", "With spin–orbit coupling a gap in r²SCAN+rVV10 is usually too narrow, so it needn't be nearer the real one than the gap without."], "structure": {"cell": {"a": 7.137, "b": 9.319, "c": 9.395, "alpha": 60.92, "beta": 79.47, "gamma": 87.8}, "sites": [["Ga", "2i", 0.1396, 0.3279, 0.3415], ["C", "2i", 0.092, 0.6634, 0.088], ["C", "2i", 0.123, 0.8328, 0.9957], ["C", "2i", 0.2984, 0.6575, 0.2521], ["C", "2i", 0.3248, 0.8275, 0.1589], ["N", "2i", 0.181, 0.5768, 0.2154], ["N", "2i", 0.2388, 0.9154, 0.0305], ["H", "2i", -0.006, 0.597, 0.0619], ["H", "2i", 0.0514, 0.9021, 0.8919], ["H", "2i", 0.3691, 0.5858, 0.356], ["H", "2i", 0.4183, 0.893, 0.1896], ["I", "2i", 0.2106, 0.7289, 0.6337], ["I", "2i", 0.2382, 0.239, 0.6155], ["I", "2i", 0.3458, 0.2466, 0.1461]], "relaxed_in": "r²SCAN+rVV10", "starting_structure": "a measured one from the Crystallography Open Database"}, "values": {"r²SCAN_gap_without_the_coupling_eV": 2.49, "r²SCAN_gap_with_the_coupling_eV": 2.35, "valence_top_at": "near k = (0.54, 0.12, 0.33)", "conduction_bottom_at": "near k = (0.13, 0.25, 0.58)", "valence_spin_splitting_meV": 0, "valence_spin_splitting_coefficient_α_eV_Å": 0, "conduction_spin_splitting_meV": 0, "conduction_spin_splitting_coefficient_α_eV_Å": 0}, "ground_state": {"method": "r²SCAN+rVV10", "program": "dft", "energy_above_hull_meV_per_atom": 204, "magnetic_order": "none"}, "notes_on_the_results": {"notes": ["Without the coupling, neither edge is a threefold level that lies clear of the other bands, so no split-off energy is given."]}, "run_times": {"this_property": ["r²SCAN single point, 2 runs (28 atoms): 10 s (24 k-points) and 34 s (80 k-points) on 16 vCPUs (Intel Xeon).", "r²SCAN single point with band energies, 2 runs (28 atoms, 24 k-points): 34 s (bands at 107 k-points) and 38 s (bands at 69 k-points) on 16 vCPUs (Intel Xeon).", "r²SCAN+SOC single point with band energies (28 atoms, 24 k-points, with a search for the band edges over many further k-points): 35 s on 16 vCPUs (Intel Xeon).", "Together these used 40 vCPU-minutes."]}}